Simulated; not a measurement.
{"formula": "Fe4O3F5", "space_group": "Imm2", "property": "refractive index and optical absorption", "method": {"name": "r²SCAN+U by independent particles, moved to HSE06's gap, without excitons, local fields, phonons or spin–orbit coupling", "program": "dft", "known_error": "We have no test on magnets, and in our tests on 54 other crystals with direct gaps over 1.2 eV, it missed the refractive index measured below the gap by 3% on average."}, "notes": ["In a magnet one shift for all transitions is crude, and those within an ion's own shell, which colour many such crystals, are missing.", "The onsets share the error of HSE06's gap. In our tests on 44 magnetic insulators of 3d metals, HSE06 missed the measured gap, mostly an edge of absorption, by 0.7 eV on average, and was usually too wide.", "Coordinates of k are in the reciprocal axes of the conventional cell.", "The remaining notes are on the crystal's structure and ground state.", "In our tests on five chlorides and bromides, the gap in r²SCAN with a U was up to 1.5 eV too narrow. We have tested no fluoride, whose gap may be several eV too narrow.", "r²SCAN+U can choose the wrong magnetic order, or give one to a crystal that really has none."], "caution": "Some of these results are doubtful; see the notes after them.", "structure": {"cell": {"a": 6.091, "b": 6.915, "c": 6.406}, "sites": [["Fe", "2a", 0, 0, 0], ["Fe", "2b", 0, 0.5, 0.461], ["Fe", "4c", 0.2386, 0, 0.5015], ["O", "2a", 0, 0, 0.2949], ["O", "2a", 0, 0, 0.7004], ["O", "2b", 0, 0.5, 0.1673], ["F", "2b", 0, 0.5, 0.7745], ["F", "8e", 0.2393, 0.2037, 0.9893]], "relaxed_in": "r²SCAN+U (U = 2.5 eV on Fe)", "starting_structure": "a calculated one from the Materials Project"}, "values": {"refractive_index_at_long_wavelengths": 2.01, "electronic_permittivity": 4.06, "refractive_index_at_589_nm": 2.03, "refractive_index_at_589_nm_by_polarisation": {"along a": 1.97, "along b": 1.81, "along c": 2.29}, "birefringence_at_long_wavelengths": 0.419, "birefringence_at_589_nm": 0.483, "abbe_number": null, "onset_of_direct_absorption_at_1_per_μm_eV": 1.57, "onset_above_band_gap_eV": 0.01, "onset_of_direct_absorption_at_10_per_μm_eV": 1.58, "direct_absorption_at_589_nm_per_μm": 0.1, "efficiency_of_an_ideal_solar_cell_0.5_μm_thick_by_direct_absorption_percent": 15.2}, "ground_state": {"method": "r²SCAN+U", "program": "dft", "energy_above_hull_meV_per_atom": 37, "magnetic_order": "ferrimagnetic"}, "notes_on_the_results": {"notes": ["Every transition is moved up by 0.51 eV, which makes the least direct gap 1.57 eV, as in HSE06. That is also its band gap, to within 0.02 eV.", "The transition across r²SCAN+U's least direct gap, at the zone-boundary point k = (0.5, 0, 0.5), is weak: its Kane energy 2|p|²/m is 0.07 eV, as a mean over polarisations (0.21 along a, 0.00 along b and 0.00 along c). No transition at that point up to 3.0 eV higher has a mean Kane energy of 1 eV. But absorption is strong just above that gap, so the transition across the least direct gap doesn't describe the edge.", "Some polarisation reaches 1 per μm at 1.57 eV, and each has done so by 2.65 eV. But they don't all reach it at once until 2.93 eV. By axis, it is first reached at 1.57 eV along a, 2.51 eV along b and 2.65 eV along c.", "Up to 9 eV, the mean ε₂, smoothed by 0.1 eV, has peaks of 4.0 at 4.0 eV and 3.1 at 6.6 eV.", "Light of 589 nm lies above the direct gap, so the index there is the real part of a complex one, which we haven't tested and which can change fast with the wavelength. The mean index rises by 0.2947 from 656 to 486 nm, for an Abbe number of 3.5, which doesn't count, since the crystal absorbs at or near those wavelengths.", "Sunlight (AM1.5G) offers 26.7 mA/cm² above the band gap of 1.56 eV, of which a film 500 nm thick on a mirror, with no reflection at its front, absorbs 13.2. With only the radiative loss of a perfect absorber with that gap, a film's efficiency would be 15.2%."]}, "run_times": {"this_property": ["HSE06 single point with band energies (12 atoms, 4×4×4 k-mesh, bands at 1 k-point, spin-polarised): 19 s on 16 vCPUs (Intel Xeon).", "r²SCAN+U single point with independent-particle optics (12 atoms, 288 k-points, 144-point k-mesh for the optics, 111 bands, k·p interpolation between the k-points, spin-polarised): 59 s on 4 vCPUs (AMD EPYC).", "r²SCAN+U single point with independent-particle optics (12 atoms, 288 k-points, 1 k-point for the optics, 36 empty bands, spin-polarised): 64 s on 4 vCPUs (AMD EPYC).", "Together these used 13 vCPU-minutes."]}}